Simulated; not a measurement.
{"formula": "CrGa2", "space_group": "P4/mmm", "property": "magnetocrystalline anisotropy and orbital moments", "method": {"name": "r²SCAN with spin–orbit coupling, in the projected form, by second variation, summed by tetrahedra", "program": "dft", "known_error": "On 20 ferromagnetic metals in our tests, given their measured structures and orders, it had the measured easy direction for 16 and the anisotropy constant within a factor of two for 10, but another order can reverse its sign. r²SCAN has no unique form for spins that can tilt. On 60 random magnets with small cells, in the DFT code but with smearing, older PAW data and coarser k-meshes, the spin–orbit part in its multicollinear form, which we trust less, differed from the projected form's by a median of 21%, and had the other sign for 6. In the projected form, second variation came within 10% of self-consistent runs for 56 of the 58 of those that had both."}, "notes": ["The anisotropy is for 0 K, and includes the dipolar energy. We haven't tested the orbital moments against measurements.", "The remaining notes are on the crystal's structure and ground state.", "r²SCAN puts the magnetic metals Cr, Fe and Co too low in energy beside many of their compounds, so one that has been made can seem unstable, most of all where that element is among its competing phases.", "r²SCAN can give a metal moments that are too large, or that the real one lacks, and can choose the wrong order.", "r²SCAN's large moments on Cr made several metals' volumes over 5% too large in our tests."], "values": {"anisotropy_constant_MJ_per_m3": -0.34, "anisotropy_energy_meV_per_magnetic_atom": -0.11, "easy_plane_at_right_angles_to": "c", "direction_is_clear_of_the_k_point_error": true, "orbital_moments_μB": {"spins along c": {"Cr": -0.016}, "spins along a": {"Cr": -0.016}}}, "structure": {"cell": {"a": 4.379, "c": 2.682}, "sites": [["Cr", "1a", 0, 0, 0], ["Ga", "2e", 0, 0.5, 0.5]], "relaxed_in": "r²SCAN", "starting_structure": "a calculated one from the Open Quantum Materials Database"}, "ground_state": {"method": "r²SCAN", "program": "dft", "energy_above_hull_meV_per_atom": 37, "magnetic_order": "antiferromagnetic"}, "notes_on_the_results": {"notes": ["In the calculated order, spins are opposed in all of the Cr–Cr pairs at 2.68 Å. The real crystal's pattern can be another.", "Spin–orbit coupling is added to the collinear state by second variation. In r²SCAN the spin moments within atomic spheres are Cr ±2.68 μB.", "The spins lie in the plane at right angles to c. Along c they cost 0.108 meV per magnetic atom more, so K = −0.336 MJ/m³, to within about 0.011 from the k-points and how they are summed.", "In meV per magnetic atom, the energy along a less that along c is made of −0.042 from spin–orbit coupling in second variation with smearing, +0.003 from removing the smearing and −0.069 from the dipolar fields between the atoms (without a sample's shape). Half the change in each element's spin–orbit energy is Cr +0.009, Ga −0.052. That splits what two elements cause together equally between them, and would add up to the first part if second order were exact.", "Orbital moments are means over a site's atoms, projected on orthogonalised (Löwdin) atomic orbitals, in second variation, and positive where parallel to the atom's spin.", "The dipolar part is summed over the spin density of the run without spin–orbit coupling. It leaves out each atom's field on itself, taking an atom to be all the points that lie nearest to it. With touching spheres as the atoms, it would be −0.072 meV per magnetic atom, in place of −0.069.", "In its projected form, r²SCAN sees the spin density only along the direction that is being tested, so a tilt of the spins away from that direction has no exchange field.", "The finest k-mesh has 3,456 points. The directions' energies are summed on it by tetrahedra, which have no smearing but converge more slowly with the k-mesh. The density, the spin and orbital moments and the elements' shares have a Gaussian smearing of 0.1 eV. The PAW data and the cutoff, of 528 eV, are the defaults of the DFT code."]}, "run_times": {"this_property": ["r²SCAN single point (6 atoms, 432 k-points, spin-polarised): 10 s on 4 vCPUs (Intel Xeon).", "NumPy and SciPy, dipolar sum over the spin density: 2 s on 4 vCPUs (Intel Xeon).", "r²SCAN single point with force-theorem magnetic anisotropy, continued from the converged state (6 atoms, 432 k-points, 3,456-point k-mesh for the non-self-consistent bands, spin-polarised): 2.2 min on 4 vCPUs (Intel Xeon).", "Together these used 9.8 vCPU-minutes."]}}